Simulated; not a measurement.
{"formula": "MgTaNbO6", "space_group": "P-31c", "property": "refractive index and optical absorption", "method": {"name": "r²SCAN by independent particles, moved to HSE06's gap, without excitons, local fields, phonons or spin–orbit coupling", "program": "dft", "known_error": "In our tests on 54 crystals with direct gaps over 1.2 eV, it missed the refractive index measured below the gap by 3% on average, while Abbe numbers were about a quarter too high, and absorption near the edge was often only half the measured."}, "notes": ["The onsets share the error of HSE06's gap. In our tests on 35 oxides of early transition metals to which it gave over 4 eV, HSE06's gap was always wider than the measured one, mostly an edge of absorption, by 1.0 eV on average.", "The remaining notes are on the crystal's structure and ground state.", "In a wide-gap oxide of Ti, V, Nb, Ta, Mo or W, the gap in r²SCAN is typically 0 to 15% below the measured edge of absorption, by our tests."], "caution": "The crystal's structure or ground state is in some doubt; see the notes after the results.", "structure": {"cell": {"a": 5.186, "c": 8.999}, "sites": [["Mg", "2b", 0, 0, 0], ["Ta", "2c", "1/3", "2/3", 0.25], ["Nb", "2d", "2/3", "1/3", 0.25], ["O", "12i", 0.0005, 0.3507, 0.1332]], "relaxed_in": "r²SCAN", "starting_structure": "a calculated one from the Alexandria database"}, "values": {"refractive_index_at_long_wavelengths": 2.11, "electronic_permittivity": 4.45, "refractive_index_at_589_nm": 2.17, "refractive_index_at_589_nm_by_polarisation": {"across c": 2.24, "along c": 2.01}, "birefringence_at_long_wavelengths": 0.204, "birefringence_at_589_nm": 0.223, "abbe_number": 28, "onset_of_direct_absorption_at_1_per_μm_eV": 5.07, "onset_above_band_gap_eV": 0.27, "onset_of_direct_absorption_at_10_per_μm_eV": 5.14, "direct_absorption_at_589_nm_per_μm": 0, "efficiency_of_an_ideal_solar_cell_0.5_μm_thick_by_direct_absorption_percent": 0.0}, "ground_state": {"method": "r²SCAN", "program": "dft", "energy_above_hull_meV_per_atom": 99, "magnetic_order": "none"}, "notes_on_the_results": {"notes": ["Every transition is moved up by 1.08 eV, which makes the least direct gap 5.00 eV, as in HSE06. The band gap in HSE06 is 4.80 eV, and without phonons nothing is absorbed between the two.", "The transition across r²SCAN's least direct gap, at Γ, is forbidden or nearly so: its Kane energy 2|p|²/m is under 0.01 eV. The first transition at that point whose mean Kane energy is 1 eV or more lies 0.29 eV higher.", "The polarisations' onsets lie close together: their spread, from where one reaches 1 per μm to where all do, is 0.01 eV.", "Up to 12 eV, the mean ε₂, smoothed by 0.1 eV, has peaks of 6.2 at 5.7 eV, 6.9 at 6.2 eV, 3.3 at 8.7 eV and 6.1 at 10.7 eV.", "The remaining notes are on the crystal's structure and ground state.", "Another structure of this formula, one built by analogy with a form of MnTaNbO₆, in space group P2_12_12, lies 99 meV per atom below the crystal."]}, "run_times": {"this_property": ["HSE06 single point with band energies (18 atoms, 48 k-points, bands at 2 k-points): 25 s on 16 vCPUs (AMD EPYC).", "r²SCAN single point with independent-particle optics (18 atoms, 96 k-points, 141 bands, k·p interpolation between the k-points): 65 s on 4 vCPUs (AMD EPYC).", "r²SCAN single point with independent-particle optics (18 atoms, 96 k-points, 1 k-point for the optics, 50 empty bands): 16 s on 4 vCPUs (AMD EPYC).", "Together these used 12 vCPU-minutes."]}}